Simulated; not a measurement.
{"formula": "Cu3Ga", "space_group": "Pm-3m", "property": "relaxed structure and formation energy", "method": {"name": "r²SCAN", "program": "dft", "known_error": "On alloys and other crystals with few anions or none in our tests, it missed measured formation enthalpies by 0.05 eV per atom and volumes by 1.5% on average. Its competing phases and elements may have used any of our builds. Put on one zero, their energies agreed within 0.13 meV per atom in nine of ten, but about one magnetic run in fifty ended in another state."}, "notes": ["A learned potential took the relaxation's first steps, and DFT finished it. No distortion of lower symmetry was looked for, except any that an order of spins or orbitals brings, so the crystal may be unstable against one.", "The hull is built from a list of measured and predicted phases of these elements, in the same method. Most of those were relaxed by a learned potential and then loosely by DFT, which in a few left the potential's cell as it was.", "In our tests the cohesive energies of 22 transition metals missed by 0.4 eV per atom on average, and a compound carries its elements' errors in proportion.", "The states at the Fermi level are averaged over about 0.1 eV.", "The formation energy is relative to fcc Cu and α-Ga."], "values": {"formation_energy_eV_per_atom": -0.095, "energy_above_hull_meV_per_atom": 10, "cohesive_energy_eV_per_atom": 3.73, "band_gap_eV": 0.0, "states_at_fermi_level_per_eV_per_atom": 0.28, "unenhanced_sommerfeld_coefficient_mJ_per_K2_per_mol_of_atoms": 0.65, "density_g_per_cm3": 8.91, "volume_Å3_per_atom": 12.14, "magnetic_order": "none", "dimensions_of_bonding": 3, "is_polar": false, "nearest_neighbours_Å": {"Cu–Cu": 2.58, "Cu–Ga": 2.58}, "neighbours": {"Cu": "8 Cu at 2.58 Å and 4 Ga at 2.58 Å [cuboctahedron]", "Ga": "12 Cu at 2.58 Å [cuboctahedron]"}, "shortest_distances_of_other_pairs_Å": {"Ga–Ga": 3.65}, "lowest_mixture_of_other_formulas": [{"formula": "Cu4Ga", "space_group": "Pnma", "share_of_atoms": 0.536, "formation_energy_eV_per_atom": -0.087, "structure_is_by_analogy": true}, {"formula": "Cu9Ga4", "space_group": "P-43m", "share_of_atoms": 0.464, "formation_energy_eV_per_atom": -0.118, "structure_is_from": "the Materials Project"}], "energy_above_that_mixture_meV_per_atom": 6}, "structure": {"cell": {"a": 3.648}, "sites": [["Cu", "3c", 0, 0.5, 0.5], ["Ga", "1a", 0, 0, 0]], "relaxed_in": "r²SCAN", "before_relaxation": {"source": "a calculated one from the Materials Project", "space_group": "Pm-3m", "cell": {"a": 3.645}, "sites": [["Cu", "3c", 0, 0.5, 0.5], ["Ga", "1a", 0, 0, 0]]}}, "notes_on_the_results": {"notes": ["The crystal lies 10 meV per atom above another structure of this formula, one built by analogy with a form of Cu₃Al, in space group Pmmn. That structure has a formation energy of −0.105 eV per atom and 12.1 Å³ per atom, and is listed with 8 atoms in its primitive cell. On its own mesh of k-points, that structure's gap is zero in r²SCAN.", "No lower state came from starting with parallel spins."]}, "run_times": {"relaxation_and_ground_state": ["The learned potential PET-MAD, first guess at the structure, which DFT may not use (4 atoms): 10 s on 4 vCPUs (AMD EPYC).", "r²SCAN single point, 4 runs (4 atoms): from 5 s (256 k-points, spin-polarised) to 8 s (686 k-points, spin-polarised, light settings) on 4 vCPUs (Intel Xeon), summing to 25 s.", "r²SCAN relaxation, 2 runs (4 atoms): 7 s (686 k-points, 4 steps) and 18 s (4,394 k-points, 5 steps) on 4 vCPUs (Intel Xeon).", "r²SCAN single point with band energies (4 atoms, 11×11×11 k-mesh, bands at 176 k-points): 7 s on 4 vCPUs (Intel Xeon).", "Together these used 4.5 vCPU-minutes."]}}